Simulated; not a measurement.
{"formula": "SrFe4Al8", "space_group": "I4/mmm", "property": "magnetocrystalline anisotropy and orbital moments", "method": {"name": "r²SCAN with spin–orbit coupling, in the projected form, by second variation, summed by tetrahedra, without the spins' canting", "program": "dft", "known_error": "On 20 ferromagnetic metals in our tests, given their measured structures and orders, it had the measured easy direction for 16 and the anisotropy constant within a factor of two for 10, but another order can reverse its sign. r²SCAN has no unique form for spins that can tilt. On 60 random magnets with small cells, in the DFT code but with smearing, older PAW data and coarser k-meshes, the spin–orbit part in its multicollinear form, which we trust less, differed from the projected form's by a median of 21%, and had the other sign for 6."}, "notes": ["The anisotropy field is 2K/M, the magnetic hardness is √(K/μ₀M²), and the bound on the energy product is for a coercivity as large as that field.", "The anisotropy is for 0 K, and includes the dipolar energy. We haven't tested the orbital moments against measurements.", "An element's sites are numbered as they come in the structure.", "The remaining notes are on the crystal's structure and ground state.", "r²SCAN puts the magnetic metals Cr, Fe and Co too low in energy beside many of their compounds, so one that has been made can seem unstable, most of all where that element is among its competing phases.", "r²SCAN can give a metal moments that are too large, or that the real one lacks, and can choose the wrong order."], "structure": {"cell": {"a": 8.887, "c": 5.052}, "sites": [["Sr", "2a", 0, 0, 0], ["Fe", "8f", 0.25, 0.25, 0.25], ["Al", "8i", 0.343, 0, 0], ["Al", "8j", 0.2694, 0.5, 0]], "relaxed_in": "r²SCAN", "starting_structure": "a calculated one from the Alexandria database"}, "values": {"anisotropy_constant_MJ_per_m3": 0.063, "anisotropy_energy_meV_per_magnetic_atom": 0.02, "easy_axis": "c", "direction_is_clear_of_the_k_point_error": true, "anisotropy_field_T": 0.33, "magnetic_hardness_parameter": 0.58, "bound_on_the_energy_product_kJ_per_m3": 47, "spin_magnetisation_T": 0.49, "orbital_moments_μB": {"spins along c": {"Sr": -0.004, "Fe": 0.065, "Al1": -0.002}, "spins along a": {"Sr": -0.002, "Fe": 0.054, "Al1": -0.001}}}, "ground_state": {"method": "r²SCAN", "program": "dft", "energy_above_hull_meV_per_atom": 13, "magnetic_order": "ferromagnetic"}, "notes_on_the_results": {"notes": ["Spin–orbit coupling is added to the collinear state by second variation. In r²SCAN the spin moments within atomic spheres are Sr −0.04, Fe 2.25, Al1 −0.04, Al2 −0.04 μB.", "The easy axis is c. Spins at right angles to it, along a, cost 0.0197 meV per magnetic atom more, so K = 0.063 MJ/m³, to within about 0.016 from the k-points and how they are summed.", "In meV per magnetic atom, the energy along a less that along c is made of −0.0256 from spin–orbit coupling in second variation with smearing, +0.0055 from removing the smearing and +0.0398 from the dipolar fields between the atoms (without a sample's shape). Half the change in each element's spin–orbit energy is Sr −0.0089, Fe −0.0216, Al +0.0053. That splits what two elements cause together equally between them, and would add up to the first part if second order were exact.", "Orbital moments are means over a site's atoms, projected on orthogonalised (Löwdin) atomic orbitals, in second variation, and positive where parallel to the atom's spin.", "The dipolar part is summed over the spin density of the run without spin–orbit coupling. It leaves out each atom's field on itself, taking an atom to be all the points that lie nearest to it. With touching spheres as the atoms, it would be +0.0387 meV per magnetic atom, in place of +0.0398.", "In its projected form, r²SCAN sees the spin density only along the direction that is being tested, so a tilt of the spins away from that direction has no exchange field. Symmetry lets the spins cant when they lie along some of these directions. The projected form leaves out the energy of that canting, which can exceed the whole anisotropy, and reverse its sign.", "The finest k-mesh has 2,880 points. The directions' energies are summed on it by tetrahedra, which have no smearing but converge more slowly with the k-mesh. The density, the spin and orbital moments and the elements' shares have a Gaussian smearing of 0.1 eV. The PAW data and the cutoff, of 561 eV, are the defaults of the DFT code."]}, "run_times": {"this_property": ["r²SCAN single point (13 atoms, 360 k-points, spin-polarised): 38 s on 4 vCPUs (Intel Xeon).", "NumPy and SciPy, dipolar sum over the spin density: 10 s on 4 vCPUs (Intel Xeon).", "r²SCAN single point with force-theorem magnetic anisotropy, continued from the converged state (13 atoms, 360 k-points, 2,880-point k-mesh for the non-self-consistent bands, spin-polarised): 4.9 min on 4 vCPUs (Intel Xeon).", "Together these used 23 vCPU-minutes."]}}